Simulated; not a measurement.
{"formula": "Ca2Bi2O5", "space_group": "P2_1/c", "property": "Bader charges", "method": {"name": "r²SCAN, with Bader's analysis of the density", "program": "our DFT code", "known_error": "In our tests on over 100 crystals, our DFT code's and VASP's mean charges of an element differed by 0.01 e in the median, and by about 0.3 e at most, in perchlorates, where our DFT code's match a calculation with all the electrons."}, "notes": ["A Bader charge is not an oxidation state: in a salt it's usually smaller, and in an alloy it also counts how the atoms share the space.", "Our own script averages the atoms' charges, and gives any maximum of the density on a bond between two like atoms of a non-metal or metalloid to those atoms.", "The values leave out spin–orbit coupling.", "The remaining notes are on the crystal's structure and ground state.", "With spin–orbit coupling a gap in r²SCAN is usually too narrow, so it needn't be nearer the real one than the gap without."], "structure": {"cell": {"a": 7.034, "b": 6.665, "c": 6.243, "beta": 104.15}, "sites": [["Ca", "4e", 0.3892, 0.0811, 0.2093], ["Bi", "4e", 0.1235, 0.6187, 0.2297], ["O", "2a", 0, 0, 0], ["O", "4e", 0.3104, 0.6779, 0.9396], ["O", "4e", 0.3339, 0.1041, 0.8197]], "relaxed_in": "r²SCAN", "starting_structure": "a guess, made by putting other elements into another crystal's structure, and relaxing or resizing it with learned potentials"}, "values": {"mean_charges_e": {"Ca": 1.6, "Bi": 1.74, "O": -1.34}, "mean_basin_volumes_Å3": {"Ca": 12.4, "Bi": 20.0, "O": 15.4}}, "ground_state": {"method": "r²SCAN", "program": "our DFT code", "energy_above_hull_meV_per_atom": 51, "magnetic_order": "none"}, "notes_on_the_results": {"notes": ["The remaining notes are on the crystal's structure and ground state.", "Another structure of this formula, one from the Materials Project in space group P-1, lies 44 meV per atom below the crystal.", "Without spin–orbit coupling, a wide gap in r²SCAN of an oxide of Bi is typically within about 10% of the measured edge of absorption."]}, "run_times": {"this_property": ["Our DFT code, r²SCAN single point with Bader charges (18 atoms, 150 k-points): 10 s on 16 vCPUs (AMD EPYC)."]}}